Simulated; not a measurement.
{"formula": "VNi9Si2", "space_group": "P4/mmm", "property": "Bader charges", "method": {"name": "r²SCAN, with Bader's analysis of the density", "program": "our DFT code", "known_error": "In our tests on over 100 crystals, our DFT code's and VASP's mean charges of an element differed by 0.01 e in the median, and by about 0.3 e at most, in perchlorates, where our DFT code's match a calculation with all the electrons."}, "notes": ["Sites are numbered by element in the order of the structure's list, and are given only where an element's atoms differ by 0.05 e or more.", "A Bader charge is not an oxidation state: in a salt it's usually smaller, and in an alloy it also counts how the atoms share the space.", "Our own script averages the atoms' charges, and gives any maximum of the density on a bond between two like atoms of a non-metal or metalloid to those atoms.", "Electrons between the atoms, as in an electride, count as an atom's unless the density has a maximum there."], "caution": "The crystal's structure or ground state is in some doubt; see the notes after the results.", "values": {"mean_charges_e": {"V": 1.17, "Ni": -0.22, "Si": 0.41}, "charges_of_unlike_sites_e": {"Ni1": -0.37, "Ni2": -0.16, "Ni3": -0.15, "Ni4": -0.25}, "mean_basin_volumes_Å3": {"V": 8.9, "Ni": 10.7, "Si": 10.9}}, "structure": {"cell": {"a": 3.485, "c": 10.432}, "sites": [["V", "1a", 0, 0, 0], ["Ni", "1c", 0.5, 0.5, 0], ["Ni", "2e", 0, 0.5, 0.5], ["Ni", "2h", 0.5, 0.5, 0.3344], ["Ni", "4i", 0, 0.5, 0.1682], ["Si", "2g", 0, 0, 0.3366]], "relaxed_in": "r²SCAN", "starting_structure": "a calculated one from the Alexandria database"}, "ground_state": {"method": "r²SCAN", "program": "our DFT code", "energy_above_hull_meV_per_atom": 8, "magnetic_order": "ferromagnetic", "kind_of_order_is_decided_in_this_method": false}, "notes_on_the_results": {"notes": ["The remaining notes are on the crystal's structure and ground state.", "The magnetic order is undecided, since the lowest states are too close to rank with confidence. DFT often gives a metal weak moments that the real one lacks, so this one's may not be real."]}, "run_times": {"this_property": ["Our DFT code, r²SCAN single point with Bader charges (12 atoms, 768 k-points, spin-polarised): 97 s on 16 vCPUs (Intel Xeon)."]}}